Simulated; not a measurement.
{"formula": "AgIn2AsS2", "space_group": "I-4m2", "property": "point defect", "of": {"defect": "Ag on In's site"}, "method": {"name": "HSE06 supercell at one k-point, with the atoms held where r²SCAN+rVV10 left them after a search in PBEsol, and corrected for its size", "program": "VASP 6.6.1, with our DFT code for the band gap and the permittivities, our DFT code for the step to the valence-band top, and pydefect 0.10.1 for the correction", "known_error": "This sort of defect wasn't checked systematically, but donors' levels deeper than 0.1 eV were 0.3 eV from measured ones on average, and anion vacancies' 0.5 eV. Any check of this hybrid's levels against measurement, here or in the notes, used r²SCAN's step from the supercell's highest filled level to the valence-band top. None was repeated with the hybrid's own step, which is used here. That step is calculated in our DFT code, and is taken to be the same in VASP."}, "notes": ["Each charge's spin was chosen at a k-point that splits degenerate levels, and in PBEsol unless another came close there, so a higher one may be the true one. Only the nearest neighbours are listed, so longer bonds may be left out.", "The remaining notes are on the crystal's structure and ground state.", "r²SCAN+rVV10 puts Cu's and Ag's filled d levels too high, so such a compound's gap is typically 0.6 to 1.1 eV too narrow, and can close."], "caution": "Some of these results are doubtful; see the notes after them.", "values": {"host_band_gap_eV": 0.8, "stable_charges": [0, -1, -2], "transition_levels": [{"charges": "0/-1", "above_valence_band_eV": null, "below_conduction_band_eV": null}, {"charges": "-1/-2", "above_valence_band_eV": 0.76, "below_conduction_band_eV": 0.04}]}, "structure": {"cell": {"a": 4.153, "c": 17.762}, "sites": [["Ag", "2a", 0, 0, 0], ["In", "4e", 0, 0, 0.3378], ["As", "2c", 0, 0.5, 0.25], ["S", "4f", 0, 0.5, 0.5826]], "relaxed_in": "r²SCAN+rVV10", "starting_structure": "a calculated one, made by putting other elements into a structure from the Materials Project or the Crystallography Open Database and relaxing it with the learned potential PET-OMat"}, "ground_state": {"method": "r²SCAN+rVV10", "program": "our DFT code", "energy_above_hull_meV_per_atom": 54, "magnetic_order": "none"}, "notes_on_the_results": {"notes": ["Charges from +2 to −4 were calculated, in a supercell of 54 atoms whose images lie 12.5 Å apart. There, at one mean-value k-point, away from Γ, VASP relaxed 24 defect structures with PBEsol, and then, with r²SCAN+rVV10, the best at each charge that the defect held. A relaxation stops, often at its first step in the second functional, once it is predicted to gain under 4 meV more in the first or 8 meV in the second, and that gain is counted. One that runs out of steps may have up to 50 meV left. The size correction (after Kumagai and Oba) uses a static permittivity of 9.9 to 12.2 by axis, from our DFT code's perturbation theory with r²SCAN. That functional gives this crystal a direct gap of only 0.28 eV, so the permittivity is a rough one, from a coarse k-mesh that avoids the points of high symmetry.", "VASP then ran HSE06 on three of the defect's structures and on the perfect cell, with the atoms held. Those are the states that were stable in r²SCAN or might become so, with any other spin that lay lowest in PBEsol but that neither of the two could hold, and the hybrid hasn't tested any other charge. The valence-band top is the perfect cell's highest level, moved by HSE06's own step from its k-point to the true top, and the gap of 0.8 eV is HSE06's by our DFT code. The step from the perfect cell's highest filled level to the valence-band top is 0.24 eV, by two HSE06 runs in our DFT code on r²SCAN+rVV10's structures: the perfect supercell at its one k-point, and the crystal's own cell on a k-mesh. Having only one k-point shifts that level, usually downwards through the exact exchange, and counting the step from it cancels that error.", "A carrier that is widely spread in r²SCAN isn't shown to be localised in the hybrid. In so small a cell its exchange with itself and the size correction then make its level too deep, so that isn't settled. In our tests such acceptors came out 0.15 to 0.35 eV deeper than measured.", "As the Fermi level rises through the gap, the defect's charge goes from 0 to −1, then −2. (0/−1) isn't settled, and came out 0.23 eV above the valence-band top and 0.57 eV below the conduction-band bottom. (−1/−2) lies 0.76 eV above the valence-band top and 0.04 eV below the conduction-band bottom. No positive state was found to be stable in the gap.", "Counting from the valence-band top, the study from r²SCAN+rVV10's energies, in the same gap, has (0/−1) not settled.", "At a charge of −2, it has 2 S at 2.47 Å and 2 As at 2.63 to 2.66 Å, where In had 2 S at 2.51 Å and 2 As at 2.60 Å, and lies 0.5 Å off the site. At a charge of −1, with one unpaired electron and 51% of the atoms' spin on two As and one Ag, it has 2 S at 2.48 Å and 2 As at 2.59 Å, where In had 2 S at 2.51 Å and 2 As at 2.60 Å, and lies 0.3 Å off the site. At a charge of 0, it has 2 S at 2.48 Å and 2 As at 2.56 Å, where In had 2 S at 2.51 Å and 2 As at 2.60 Å, and lies 0.3 Å off the site.", "Where Ag has a partly filled d or f shell, its levels are less sure, since its structures and spins come from semilocal functionals, and a hybrid too can misplace such a shell. That near the conduction-band bottom, and at so high a charge, (−1/−2) may not lie in the gap at all, given the error of the correction for the cell's size."]}, "run_times": {"this_property": ["Our DFT code, r²SCAN single point, 2 runs (6 atoms): 6 s (64 k-points) and 10 s (243 k-points) on 4 vCPUs (Intel Xeon).", "Our DFT code, r²SCAN single point with band energies, 3 runs (6 atoms, 144 k-points): from 9 s (bands at 3 k-points) to 32 s (bands at 87 k-points) on 4 vCPUs, summing to 57 s.", "Our DFT code, HSE06 single point, 2 runs (6 atoms, 147 k-points): 35 to 60 s each on 16 vCPUs (AMD EPYC).", "Our DFT code, HSE06 single point with band energies (6 atoms, 147 k-points, bands at 3 k-points): 84 s on 16 vCPUs (AMD EPYC).", "Our DFT code, r²SCAN single point with band energies (6 atoms, 147 k-points, bands at 4 k-points): 7 s on 4 vCPUs (AMD EPYC).", "Our DFT code, r²SCAN DFPT permittivity and Born charges with their ground state (6 atoms, 64 k-points): 3.4 min on 4 vCPUs (AMD EPYC).", "Our DFT code, r²SCAN DFPT Γ-point phonons with their ground state (6 atoms, 64 k-points): 12 min on 4 vCPUs (AMD EPYC).", "pydefect, finite-size charge corrections, 31 runs: 2 to 3 s each on 4 vCPUs (AMD EPYC), summing to 66 s.", "Our DFT code, HSE06 single point of the perfect supercell for the step to the valence-band top (54 atoms, 1 k-point): 31 s on 16 vCPUs (Intel Xeon).", "Our DFT code, HSE06 single point with band edges for the step to the valence-band top (6 atoms, 108 k-points): 20 s on 16 vCPUs (Intel Xeon).", "Its runs, timed or not, include those on the perfect crystal, and the semilocal search for the defect's structures."]}}